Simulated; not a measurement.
{"series": "Responses to fields and strains: Fluorite oxides with 2 Gd on cation sites and 2 F on anion sites, in a cell of 32 formula units, stress-free", "what_changes": "the host", "about": "These values are gathered from the members' own records, and the series may have further members that aren't given here. A pair of members is compared in the methods that have both. The methods disagree on it if two put it in opposite orders, each by more than any stated margin, and it's otherwise too close to tell if one is within that margin. Signs are counted likewise. A percentage is null where the mean size is within the margin. Agreement between methods doesn't show that they're right.", "quantities": [{"quantity": "the polar phase's mean static permittivity", "methods_and_checks": ["DFT, for one domain at 0 K, from structures that the learned potential PET-MAD proposed. Each functional has its own relaxations. Against measurements, the static permittivity of stress-free cells in r²SCAN+rVV10 had errors of −31 to +145% (8 values) in HfO2 and its alloys and −11 to +27% (6 values) in ZrO2 and its alloys."], "members": [{"member": "Hf0.5Zr0.5O2", "r²SCAN+rVV10": 22.6, "r²SCAN": 23.4, "PBEsol": 23.9, "LDA": 22.5, "HSE06": 22.5}, {"member": "HfO2", "r²SCAN+rVV10": 20.8, "r²SCAN": 21.5, "PBEsol": 22.1, "LDA": 20.9, "HSE06": 20.8}, {"member": "ZrO2", "r²SCAN+rVV10": 24.7, "r²SCAN": 25.5, "PBEsol": 26.0, "LDA": 24.2, "HSE06": 24.6}], "agreement": {"margin": 0.2, "all methods": {"on_each_member's_sign": {"agree": 3, "disagree": 0}, "on_each_pair's_order": {"agree": 3, "disagree": 0}}, "r²SCAN against r²SCAN+rVV10": {"on_each_member's_sign": {"agree": 3, "disagree": 0}, "on_each_pair's_order": {"agree": 3, "disagree": 0}, "mean_difference": 0.767, "mean_absolute_difference_as_percent_of_the_mean_size": 3.4, "mean_absolute_difference_in_changes_between_members_as_percent_of_their_mean_size": 2.6}, "PBEsol against r²SCAN+rVV10": {"on_each_member's_sign": {"agree": 3, "disagree": 0}, "on_each_pair's_order": {"agree": 3, "disagree": 0}, "mean_difference": 1.3, "mean_absolute_difference_as_percent_of_the_mean_size": 5.7, "mean_absolute_difference_in_changes_between_members_as_percent_of_their_mean_size": 0.0}, "LDA against r²SCAN+rVV10": {"on_each_member's_sign": {"agree": 3, "disagree": 0}, "on_each_pair's_order": {"agree": 3, "disagree": 0}, "mean_difference": -0.167, "mean_absolute_difference_as_percent_of_the_mean_size": 1.0, "mean_absolute_difference_in_changes_between_members_as_percent_of_their_mean_size": 15.4}, "HSE06 against r²SCAN+rVV10": {"on_each_member's_sign": {"agree": 3, "disagree": 0}, "on_each_pair's_order": {"agree": 3, "disagree": 0}, "mean_difference": -0.0667, "mean_absolute_difference_as_percent_of_the_mean_size": 0.3, "mean_absolute_difference_in_changes_between_members_as_percent_of_their_mean_size": 2.6}}}, {"quantity": "the polar phase's e33, in C/m²", "methods_and_checks": ["DFT, for one domain at 0 K, from structures that the learned potential PET-MAD proposed. Each functional has its own relaxations. Signs are for an axis along the polarisation, as counted from the fluorite structure. This quantity wasn't checked against measurements in HfO2 or ZrO2."], "members": [{"member": "Hf0.5Zr0.5O2", "r²SCAN+rVV10": -1.52, "r²SCAN": -1.36, "PBEsol": -1.41, "LDA": -1.58, "HSE06": -1.32}, {"member": "HfO2", "r²SCAN+rVV10": -1.37, "r²SCAN": -1.25, "PBEsol": -1.28, "LDA": -1.41, "HSE06": -1.25}, {"member": "ZrO2", "r²SCAN+rVV10": -1.58, "r²SCAN": -1.4, "PBEsol": -1.46, "LDA": -1.67, "HSE06": -1.32}], "agreement": {"margin": 0.015, "all methods": {"on_each_member's_sign": {"agree": 3, "disagree": 0}, "on_each_pair's_order": {"agree": 2, "disagree": 0, "too_close_to_tell": 1}}, "r²SCAN against r²SCAN+rVV10": {"on_each_member's_sign": {"agree": 3, "disagree": 0}, "on_each_pair's_order": {"agree": 3, "disagree": 0}, "mean_difference": 0.153, "mean_absolute_difference_as_percent_of_the_mean_size": 10.3, "mean_absolute_difference_in_changes_between_members_as_percent_of_their_mean_size": 28.6}, "PBEsol against r²SCAN+rVV10": {"on_each_member's_sign": {"agree": 3, "disagree": 0}, "on_each_pair's_order": {"agree": 3, "disagree": 0}, "mean_difference": 0.107, "mean_absolute_difference_as_percent_of_the_mean_size": 7.2, "mean_absolute_difference_in_changes_between_members_as_percent_of_their_mean_size": 14.3}, "LDA against r²SCAN+rVV10": {"on_each_member's_sign": {"agree": 3, "disagree": 0}, "on_each_pair's_order": {"agree": 3, "disagree": 0}, "mean_difference": -0.0633, "mean_absolute_difference_as_percent_of_the_mean_size": 4.3, "mean_absolute_difference_in_changes_between_members_as_percent_of_their_mean_size": 23.8}, "HSE06 against r²SCAN+rVV10": {"on_each_member's_sign": {"agree": 3, "disagree": 0}, "on_each_pair's_order": {"agree": 2, "disagree": 0, "too_close_to_tell": 1}, "mean_difference": 0.193, "mean_absolute_difference_as_percent_of_the_mean_size": 13.0, "mean_absolute_difference_in_changes_between_members_as_percent_of_their_mean_size": 66.7}}}, {"quantity": "the polar phase's d33 with its plane clamped, in pm/V", "methods_and_checks": ["DFT, for one domain at 0 K, from structures that the learned potential PET-MAD proposed. Each functional has its own relaxations. Signs are for an axis along the polarisation, as counted from the fluorite structure. This quantity wasn't checked against measurements in HfO2 or ZrO2."], "members": [{"member": "Hf0.5Zr0.5O2", "r²SCAN+rVV10": -4.09, "r²SCAN": -3.63, "PBEsol": -3.91, "LDA": -4.27, "HSE06": -3.41}, {"member": "HfO2", "r²SCAN+rVV10": -3.49, "r²SCAN": -3.19, "PBEsol": -3.41, "LDA": -3.6, "HSE06": -3.15}, {"member": "ZrO2", "r²SCAN+rVV10": -4.34, "r²SCAN": -3.82, "PBEsol": -4.1, "LDA": -4.55, "HSE06": -3.45}], "agreement": {"margin": 0.05, "all methods": {"on_each_member's_sign": {"agree": 3, "disagree": 0}, "on_each_pair's_order": {"agree": 2, "disagree": 0, "too_close_to_tell": 1}}, "r²SCAN against r²SCAN+rVV10": {"on_each_member's_sign": {"agree": 3, "disagree": 0}, "on_each_pair's_order": {"agree": 3, "disagree": 0}, "mean_difference": 0.427, "mean_absolute_difference_as_percent_of_the_mean_size": 10.7, "mean_absolute_difference_in_changes_between_members_as_percent_of_their_mean_size": 25.9}, "PBEsol against r²SCAN+rVV10": {"on_each_member's_sign": {"agree": 3, "disagree": 0}, "on_each_pair's_order": {"agree": 3, "disagree": 0}, "mean_difference": 0.167, "mean_absolute_difference_as_percent_of_the_mean_size": 4.2, "mean_absolute_difference_in_changes_between_members_as_percent_of_their_mean_size": 18.8}, "LDA against r²SCAN+rVV10": {"on_each_member's_sign": {"agree": 3, "disagree": 0}, "on_each_pair's_order": {"agree": 3, "disagree": 0}, "mean_difference": -0.167, "mean_absolute_difference_as_percent_of_the_mean_size": 4.2, "mean_absolute_difference_in_changes_between_members_as_percent_of_their_mean_size": 11.8}, "HSE06 against r²SCAN+rVV10": {"on_each_member's_sign": {"agree": 3, "disagree": 0}, "on_each_pair's_order": {"agree": 2, "disagree": 0, "too_close_to_tell": 1}, "mean_difference": 0.637, "mean_absolute_difference_as_percent_of_the_mean_size": 16.0, "mean_absolute_difference_in_changes_between_members_as_percent_of_their_mean_size": 64.7}}}, {"quantity": "the tetragonal phase's mean static permittivity", "methods_and_checks": ["DFT, for one domain at 0 K, from structures that the learned potential PET-MAD proposed. Each functional has its own relaxations. Against measurements, the static permittivity of stress-free cells in r²SCAN+rVV10 had errors of −31 to +145% (8 values) in HfO2 and its alloys and −11 to +27% (6 values) in ZrO2 and its alloys."], "members": [{"member": "Hf0.5Zr0.5O2", "note": "In r²SCAN and HSE06 the tetragonal cell has distorted with the cell's own period, and only 50% of the Hf and Zr that could have eight bonds keep them. That can halve its permittivity. The other methods are in a less distorted form.", "r²SCAN+rVV10": 47.6, "r²SCAN": 38.0, "PBEsol": 50.5, "LDA": 41.6, "HSE06": 34.9}, {"member": "HfO2", "note": "In every method the tetragonal cell has distorted with the cell's own period, and only 43 to 70% of the Hf and Zr that could have eight bonds keep them. That can halve its permittivity.", "r²SCAN+rVV10": 48.2, "r²SCAN": 44.8, "PBEsol": 47.1, "LDA": 42.1, "HSE06": 30.5}, {"member": "ZrO2", "r²SCAN+rVV10": 44.9, "r²SCAN": 52.9, "PBEsol": 47.6, "LDA": 37.5, "HSE06": 49.3}], "agreement": {"margin": 0.4, "all methods": {"on_each_member's_sign": {"agree": 3, "disagree": 0}, "on_each_pair's_order": {"agree": 0, "disagree": 3}}, "r²SCAN against r²SCAN+rVV10": {"on_each_member's_sign": {"agree": 3, "disagree": 0}, "on_each_pair's_order": {"agree": 1, "disagree": 2}, "mean_difference": -1.67, "mean_absolute_difference_as_percent_of_the_mean_size": 14.9, "mean_absolute_difference_in_changes_between_members_as_percent_of_their_mean_size": 533.3}, "PBEsol against r²SCAN+rVV10": {"on_each_member's_sign": {"agree": 3, "disagree": 0}, "on_each_pair's_order": {"agree": 1, "disagree": 2}, "mean_difference": 1.5, "mean_absolute_difference_as_percent_of_the_mean_size": 4.8, "mean_absolute_difference_in_changes_between_members_as_percent_of_their_mean_size": 121.2}, "LDA against r²SCAN+rVV10": {"on_each_member's_sign": {"agree": 3, "disagree": 0}, "on_each_pair's_order": {"agree": 3, "disagree": 0}, "mean_difference": -6.5, "mean_absolute_difference_as_percent_of_the_mean_size": 13.9, "mean_absolute_difference_in_changes_between_members_as_percent_of_their_mean_size": 42.4}, "HSE06 against r²SCAN+rVV10": {"on_each_member's_sign": {"agree": 3, "disagree": 0}, "on_each_pair's_order": {"agree": 0, "disagree": 3}, "mean_difference": -8.67, "mean_absolute_difference_as_percent_of_the_mean_size": 24.7, "mean_absolute_difference_in_changes_between_members_as_percent_of_their_mean_size": 669.7}}}, {"quantity": "the monoclinic phase's mean static permittivity", "methods_and_checks": ["DFT, for one domain at 0 K, from structures that the learned potential PET-MAD proposed. Each functional has its own relaxations. Against measurements, the static permittivity of stress-free cells in r²SCAN+rVV10 had errors of −31 to +145% (8 values) in HfO2 and its alloys and −11 to +27% (6 values) in ZrO2 and its alloys."], "members": [{"member": "Hf0.5Zr0.5O2", "r²SCAN+rVV10": 18.3, "r²SCAN": 18.7, "PBEsol": 19.2, "LDA": 18.1, "HSE06": 18.0}, {"member": "HfO2", "r²SCAN+rVV10": 17.1, "r²SCAN": 17.5, "PBEsol": 18.0, "LDA": 17.2, "HSE06": 16.9}, {"member": "ZrO2", "r²SCAN+rVV10": 19.5, "r²SCAN": 19.9, "PBEsol": 20.3, "LDA": 19.2, "HSE06": 19.2}], "agreement": {"margin": 0.2, "all methods": {"on_each_member's_sign": {"agree": 3, "disagree": 0}, "on_each_pair's_order": {"agree": 3, "disagree": 0}}, "r²SCAN against r²SCAN+rVV10": {"on_each_member's_sign": {"agree": 3, "disagree": 0}, "on_each_pair's_order": {"agree": 3, "disagree": 0}, "mean_difference": 0.4, "mean_absolute_difference_as_percent_of_the_mean_size": 2.2, "mean_absolute_difference_in_changes_between_members_as_percent_of_their_mean_size": 0.0}, "PBEsol against r²SCAN+rVV10": {"on_each_member's_sign": {"agree": 3, "disagree": 0}, "on_each_pair's_order": {"agree": 3, "disagree": 0}, "mean_difference": 0.867, "mean_absolute_difference_as_percent_of_the_mean_size": 4.7, "mean_absolute_difference_in_changes_between_members_as_percent_of_their_mean_size": 4.2}, "LDA against r²SCAN+rVV10": {"on_each_member's_sign": {"agree": 3, "disagree": 0}, "on_each_pair's_order": {"agree": 3, "disagree": 0}, "mean_difference": -0.133, "mean_absolute_difference_as_percent_of_the_mean_size": 1.1, "mean_absolute_difference_in_changes_between_members_as_percent_of_their_mean_size": 16.7}, "HSE06 against r²SCAN+rVV10": {"on_each_member's_sign": {"agree": 3, "disagree": 0}, "on_each_pair's_order": {"agree": 3, "disagree": 0}, "mean_difference": -0.267, "mean_absolute_difference_as_percent_of_the_mean_size": 1.5, "mean_absolute_difference_in_changes_between_members_as_percent_of_their_mean_size": 4.2}}}]}